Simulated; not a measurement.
{"formula": "Cu8Zn2Si", "space_group": "C2/m", "property": "relaxed structure and formation energy", "method": {"name": "r²SCAN", "program": "dft", "known_error": "On alloys and other crystals with few anions or none in our tests, it missed measured formation enthalpies by 0.05 eV per atom and volumes by 1.5% on average. Its competing phases and elements may have used any of our builds. Put on one zero, their energies agreed within 0.13 meV per atom in nine of ten, but about one magnetic run in fifty ended in another state."}, "notes": ["A learned potential took the relaxation's first steps, and DFT finished it. No distortion of lower symmetry was looked for, except any that an order of spins or orbitals brings, so the crystal may be unstable against one.", "The hull is built from a list of measured and predicted phases of these elements, in the same method. Most of those were relaxed by a learned potential and then loosely by DFT, which in a few left the potential's cell as it was.", "In our tests the cohesive energies of 22 transition metals missed by 0.4 eV per atom on average, and a compound carries its elements' errors in proportion.", "The states at the Fermi level are averaged over about 0.1 eV.", "A label such as Cu1 counts that element's sites, in the structure's order.", "The formation energy is relative to fcc Cu, hcp Zn and diamond Si.", "Our list of phases has no other structure of this formula, so none was compared."], "values": {"formation_energy_eV_per_atom": -0.07, "energy_above_hull_meV_per_atom": 14, "cohesive_energy_eV_per_atom": 3.59, "band_gap_eV": 0.0, "states_at_fermi_level_per_eV_per_atom": 0.26, "unenhanced_sommerfeld_coefficient_mJ_per_K2_per_mol_of_atoms": 0.62, "density_g_per_cm3": 8.5, "volume_Å3_per_atom": 11.85, "magnetic_order": "none", "dimensions_of_bonding": 3, "is_polar": false, "nearest_neighbours_Å": {"Cu–Si": 2.47, "Cu–Zn": 2.5, "Cu–Cu": 2.51}, "neighbours": {"Cu1": "1 Si at 2.47 Å, 8 Cu at 2.51 to 2.63 Å and 3 Zn (2 at 2.55 and 1 at 2.62 Å) [cuboctahedron]", "Cu2": "1 Si at 2.50 Å, 8 Cu at 2.53 to 2.61 Å and 3 Zn (1 at 2.54 and 2 at 2.56 Å) [cuboctahedron]", "Cu3": "7 Cu at 2.52 to 2.59 Å, 2 Si at 2.55 Å and 3 Zn (1 at 2.57 and 2 at 2.60 Å) [cuboctahedron]", "Cu4": "1 Zn at 2.50 Å, 9 Cu at 2.51 to 2.63 Å and 2 Si at 2.56 Å [cuboctahedron]", "Zn": "10 Cu at 2.50 to 2.62 Å and 2 Zn at 2.67 Å [cuboctahedron]", "Si": "12 Cu at 2.47 to 2.56 Å [cuboctahedron]"}, "shortest_distances_of_other_pairs_Å": {"Zn–Si": 3.63, "Si–Si": 3.66}, "lowest_mixture_of_other_formulas": [{"formula": "Cu4Si", "space_group": "P2_13", "share_of_atoms": 0.455, "formation_energy_eV_per_atom": -0.081, "structure_is_from": "our own calculations"}, {"formula": "Cu3Zn", "space_group": "Pm-3m", "share_of_atoms": 0.421, "formation_energy_eV_per_atom": -0.076, "structure_is_by_analogy": true}, {"formula": "Cu5Zn8", "space_group": "I-43m", "share_of_atoms": 0.124, "formation_energy_eV_per_atom": -0.126, "structure_is_from": "the Materials Project"}], "energy_above_that_mixture_meV_per_atom": 14}, "structure": {"cell": {"a": 12.946, "b": 3.664, "c": 5.714, "beta": 105.91}, "sites": [["Cu", "4i", 0.0891, 0, 0.4423], ["Cu", "4i", 0.1782, 0, 0.911], ["Cu", "4i", 0.3638, 0, 0.8227], ["Cu", "4i", 0.4573, 0, 0.2732], ["Zn", "4i", 0.2784, 0, 0.3596], ["Si", "2a", 0, 0, 0]], "relaxed_in": "r²SCAN", "before_relaxation": {"source": "a calculated one from the Alexandria database", "space_group": "C2/m", "cell": {"a": 13.104, "b": 3.712, "c": 5.817, "beta": 106.17}, "sites": [["Cu", "4i", 0.0888, 0, 0.4417], ["Cu", "4i", 0.1782, 0, 0.9116], ["Cu", "4i", 0.3644, 0, 0.824], ["Cu", "4i", 0.4571, 0, 0.2732], ["Zn", "4i", 0.2784, 0, 0.3589], ["Si", "2a", 0, 0, 0]]}}, "notes_on_the_results": {"notes": ["The relaxed crystal is itself among the listed phases, one from Alexandria.", "No lower state came from starting with parallel spins."]}, "run_times": {"relaxation_and_ground_state": ["The learned potential PET-MAD, first guess at the structure, which DFT may not use (11 atoms): 11 s on 4 vCPUs (Intel Xeon).", "r²SCAN single point, 5 runs (11 atoms): from 8 s (240 k-points, light settings) to 42 s (240 k-points, spin-polarised, light settings) on 4 vCPUs (Intel Xeon), summing to 2.0 min.", "r²SCAN relaxation, 2 runs (11 atoms, 6 steps): 42 s (336 k-points) and 62 s (800 k-points) on 4 vCPUs (AMD EPYC).", "r²SCAN single point with band energies (11 atoms, 384 k-points, bands at 501 k-points): 51 s on 4 vCPUs (AMD EPYC 9R45).", "Together these used 19 vCPU-minutes."]}}